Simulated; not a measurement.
{"formula": "ZnSe", "space_group": "R3m", "property": "Seebeck coefficient against doping and temperature", "of": {"carriers": "electrons"}, "method": {"name": "Boltzmann equation at a constant relaxation time, on HSE06's bands with spin–orbit coupling, as our own script fitted them to its levels and r²SCAN's", "program": "The DFT code and BoltzTraP2 26.3.1", "known_error": "In our only tests with gaps over 1 eV in r²SCAN, on three oxides and TiCoSb, whose gaps reach 2.2 eV, it fell short of all 14 measured coefficients, typically by a third. Our checks add no k-points between the lines that a note describes, so a value can occasionally be off by several times what they show, above all where many bands cross near an edge, as in a supercell."}, "notes": ["Each mass is that of one parabolic band with as many electrons and the same conductivity or Seebeck coefficient.", "The values without an axis are for grains of all orientations side by side.", "While one sign of carrier conducts, the coefficient depends on how the relaxation time changes with energy, and not on its length. The second set of values has scattering in proportion to the density of states, which in doped crystals missed measurements by more, nearly always falling short, and sometimes had the wrong sign.", "The highest power factor is sought among the dopings of 10¹⁷ to 10²¹ per cm³ that give the coefficient the carriers' own sign, and leave the Fermi level within 0.5 eV of the gap.", "Doping only moves the Fermi level in the static crystal's bands, which is crude at 10²¹ per cm³. Phonon drag and polarons are left out, and whether the crystal can be so doped or so heated isn't calculated.", "The remaining notes are on the crystal's structure and ground state.", "The gap in r²SCAN is typically 20 to 30% too narrow, by our tests."], "caution": "Some of these results are doubtful; see the notes after them.", "structure": {"cell": {"a": 4.001, "c": 49.239}, "sites": [["Zn", "3a", 0, 0, 0], ["Zn", "3a", 0, 0, 0.1334], ["Zn", "3a", 0, 0, 0.2668], ["Zn", "3a", 0, 0, 0.4001], ["Zn", "3a", 0, 0, 0.5335], ["Se", "3a", 0, 0, 0.0499], ["Se", "3a", 0, 0, 0.1833], ["Se", "3a", 0, 0, 0.3166], ["Se", "3a", 0, 0, 0.45], ["Se", "3a", 0, 0, 0.5834]], "relaxed_in": "r²SCAN", "starting_structure": "a calculated one from the Alexandria database"}, "values": {"net_doping_per_cm3": [1e+18, 1e+19, 1e+20, 1e+21], "seebeck_coefficient_microvolt_per_K": {"300 K": [-242, -86, -22, null], "600 K": [-331, -151, -44, null], "900 K": [-386, -198, -65, null]}, "seebeck_coefficient_with_scattering_by_density_of_states_microvolt_per_K": {"300 K": [-197, -54, -7, null], "600 K": [-279, -106, -15, null], "900 K": [-330, -145, -25, null]}, "seebeck_coefficient_by_axis_microvolt_per_K": {"a": {"300 K": [-242, -86, -22, null], "600 K": [-331, -151, -44, null], "900 K": [-385, -198, -66, null]}, "c": {"300 K": [-242, -86, -22, null], "600 K": [-331, -151, -44, null], "900 K": [-386, -198, -64, null]}}, "conductivity_over_relaxation_time_1e18_per_ohm_m_s": {"300 K": [0.2, 1.9, 14, null], "600 K": [0.19, 1.8, 14, null], "900 K": [0.18, 1.7, 13, null]}, "conductivity_over_relaxation_time_by_axis_1e18_per_ohm_m_s": {"a": {"300 K": [0.19, 1.8, 13, null], "600 K": [0.18, 1.7, 13, null], "900 K": [0.17, 1.6, 13, null]}, "c": {"300 K": [0.21, 2.0, 15, null], "600 K": [0.2, 1.9, 15, null], "900 K": [0.19, 1.8, 15, null]}}, "fermi_level_above_the_conduction_band_bottom_eV": {"300 K": [0.0, 0.11, 0.47, null], "600 K": [-0.07, 0.09, 0.46, null], "900 K": [-0.15, 0.06, 0.45, null]}, "conductivity_mass_in_electron_masses": {"300 K": [0.14, 0.15, 0.2, null], "600 K": [0.15, 0.16, 0.2, null], "900 K": [0.16, 0.17, 0.21, null]}, "seebeck_mass_in_electron_masses": {"300 K": [0.14, 0.14, 0.16, null], "600 K": [0.14, 0.14, 0.16, null], "900 K": [0.14, 0.15, 0.16, null]}, "highest_power_factor_over_relaxation_time_1e10_W_per_m_K2_s": {"300 K": 1.5, "600 K": 4.1, "900 K": 7.3}, "doping_at_that_power_factor_per_cm3": {"300 K": 4e+18, "600 K": 1e+19, "900 K": 2e+19}, "seebeck_coefficient_at_that_power_factor_microvolt_per_K": {"300 K": -132, "600 K": -134, "900 K": -137}, "gap_of_these_bands_eV": 2.32}, "ground_state": {"method": "r²SCAN", "program": "dft", "energy_above_hull_meV_per_atom": 0, "magnetic_order": "none"}, "notes_on_the_results": {"notes": ["The bands are r²SCAN's, corrected by a fit to HSE06's own levels at 34 k-points. Near the edges the fit misses a point that is left out of it by about 2 meV, on average.", "The bands have a gap of 2.32 eV, against a gap of 1.79 eV in r²SCAN with spin–orbit coupling.", "The sums count the calculated bands' states within 1.2 eV of the band edges, with BoltzTraP2's limit on the Fermi function's argument (fd._FD_XMAX) set to 60. For the second set, our script finds the mean squared velocity at each energy in bins of 0.005 meV, on up to eight randomly shifted k-meshes.", "BoltzTraP2 interpolated the bands from 423 k-points that symmetry leaves distinct, and misses further points near the edges by about 1 meV. The crystal's lattice planes lie up to 16.4 Å apart, so each k-point near a band edge was put on a line of 16 across the zone, at right angles to those planes. As a check, the sums were repeated with lines of half as many, and with a Fourier series that is smoother from one line to the next, each time with other random shifts. That changes the given tables of Seebeck coefficients and conductivities by 2% or less, with a coefficient's size taken as at least 86 μV/K and at most 500.", "A null Seebeck coefficient at one doping is where the Fermi level would lie over 0.5 eV beyond the gap, which wasn't calculated."]}, "run_times": {"this_property": ["r²SCAN+SOC single point with band energies, 3 runs (10 atoms, 49 k-points): from 20 s (bands at 21 k-points) to 35 s (bands at 47 k-points) on 16 vCPUs (Intel Xeon), summing to 79 s.", "r²SCAN+SOC single point with band energies, 2 runs (10 atoms, 49 k-points): 17 s (bands at 3 k-points) and 32 s (bands at 4 k-points) on 4 vCPUs (Intel Xeon).", "Gaussian-process model of a hybrid's correction to the bands, 3 runs: 1 s each on 4 vCPUs (AMD EPYC), summing to 3 s.", "HSE06+SOC single point with band energies, 2 runs (10 atoms, 16 k-points, light settings): 7.0 min (bands at 12 k-points) and 23 min (bands at 18 k-points) on 16 vCPUs (Intel Xeon).", "r²SCAN+SOC single point with band energies, 4 runs (10 atoms, 49 k-points): from 39 s (bands at 89 k-points) to 63 s (bands at 90 k-points) on 16 vCPUs (Intel Xeon), summing to 3.7 min.", "BoltzTraP2, band interpolation and Boltzmann transport, 3 runs (10 atoms, 30 bands): from 56 s to 63 s (both of those: 423 irreducible k-points) on 4 vCPUs (AMD EPYC), summing to 3.0 min.", "Together these used 9.7 vCPU-hours."]}}